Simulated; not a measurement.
{"formula": "Rb2Cd(SeO3)2", "space_group": "R-3m", "property": "refractive index and optical absorption", "method": {"name": "r²SCAN by independent particles, moved to HSE06's gap, without excitons, local fields, phonons or spin–orbit coupling", "program": "dft", "known_error": "In our tests on 54 crystals with direct gaps over 1.2 eV, it missed the refractive index measured below the gap by 3% on average, while Abbe numbers were about a quarter too high, and absorption near the edge was often only half the measured."}, "notes": ["Local fields, which are strong in a molecule or a molecular ion, would lower the index most along its bonds, and can halve the birefringence.", "The remaining notes are on the crystal's structure and ground state.", "The gap in r²SCAN is typically 20 to 30% too narrow, by our tests."], "structure": {"cell": {"a": 5.756, "c": 19.718}, "sites": [["Rb", "6c", 0, 0, 0.1968], ["Cd", "3a", 0, 0, 0], ["Se", "6c", 0, 0, 0.3732], ["O", "18h", 0.1546, 0.8454, 0.5903]], "relaxed_in": "r²SCAN", "starting_structure": "a measured one from the Crystallography Open Database"}, "values": {"refractive_index_at_long_wavelengths": 1.77, "electronic_permittivity": 3.14, "refractive_index_at_589_nm": 1.8, "refractive_index_at_589_nm_by_polarisation": {"across c": 1.85, "along c": 1.7}, "birefringence_at_long_wavelengths": 0.132, "birefringence_at_589_nm": 0.143, "abbe_number": 41, "onset_of_direct_absorption_at_1_per_μm_eV": 5.79, "onset_above_band_gap_eV": 0.35, "onset_of_direct_absorption_at_10_per_μm_eV": 5.86, "direct_absorption_at_589_nm_per_μm": 0, "efficiency_of_an_ideal_solar_cell_0.5_μm_thick_by_direct_absorption_percent": 0.0}, "ground_state": {"method": "r²SCAN", "program": "dft", "energy_above_hull_meV_per_atom": 0, "magnetic_order": "none"}, "notes_on_the_results": {"notes": ["Every transition is moved up by 1.01 eV, which makes the least direct gap 5.78 eV, as in HSE06. The band gap in HSE06 is 5.44 eV, and without phonons nothing is absorbed between the two.", "The transition across r²SCAN's least direct gap, at Γ, is forbidden or nearly so: its Kane energy 2|p|²/m is under 0.01 eV. The first transition at that point whose mean Kane energy is 1 eV or more lies 0.73 eV higher. But absorption is strong just above that gap, so the transition across the least direct gap doesn't describe the edge.", "The polarisations' onsets lie close together: their spread, from where one reaches 1 per μm to where all do, is 0.01 eV.", "Up to 13 eV, the mean ε₂, smoothed, has 6 peaks, of which the lowest in energy and the most prominent are 3.8 at 6.7 eV, 3.7 at 8.7 eV, 3.0 at 10.9 eV and 3.1 at 11.7 eV.", "The onsets share the error of HSE06's gap. In our tests on crystals other than halides to which it gave 4 to 6 eV, HSE06 missed 14 measured band gaps by 0.4 eV on average, nearly always too narrow, and 28 edges of absorption by as much, either way."]}, "run_times": {"this_property": ["HSE06 single point with band energies (11 atoms, 36 k-points, bands at 5 k-points): 16 s on 16 vCPUs (AMD EPYC).", "r²SCAN single point with independent-particle optics, 2 runs (11 atoms, 108 k-points): 10 s (1 k-point for the optics, 24 empty bands) and 3.7 min (39 empty bands) on 4 vCPUs (AMD EPYC).", "Together these used 20 vCPU-minutes."]}}